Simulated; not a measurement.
{"formula": "Ba2IrPtZn6", "space_group": "Fm-3m", "property": "relaxed structure and formation energy", "method": {"name": "r²SCAN", "program": "dft", "known_error": "On alloys and other crystals with few anions or none in our tests, it missed measured formation enthalpies by 0.05 eV per atom and volumes by 1.5% on average. Its competing phases and elements may have used any of our builds. Put on one zero, their energies agreed within 0.13 meV per atom in nine of ten, but about one magnetic run in fifty ended in another state."}, "notes": ["A learned potential took the relaxation's first steps, and DFT finished it. No distortion of lower symmetry was looked for, except any that an order of spins or orbitals brings, so the crystal may be unstable against one.", "The values with spin–orbit coupling rest on a further run, with no atom moved. All the others leave it out.", "The hull is built from a list of measured and predicted phases of these elements, in the same method. Most of those were relaxed by a learned potential and then loosely by DFT, which in a few left the potential's cell as it was.", "In our tests the cohesive energies of 22 transition metals missed by 0.4 eV per atom on average, and a compound carries its elements' errors in proportion.", "The states at the Fermi level are averaged over about 0.1 eV.", "The formation energy is relative to bcc Ba, fcc Ir, fcc Pt and hcp Zn.", "Our list of phases has no other structure of this formula, so none was compared."], "structure": {"cell": {"a": 9.758}, "sites": [["Ba", "8c", 0.25, 0.25, 0.25], ["Ir", "4a", 0, 0, 0], ["Pt", "4b", 0.5, 0.5, 0.5], ["Zn", "24e", 0.2486, 0, 0]], "relaxed_in": "r²SCAN", "before_relaxation": {"source": "a calculated one from the Alexandria database", "space_group": "Fm-3m", "cell": {"a": 9.869}, "sites": [["Ba", "8c", 0.25, 0.25, 0.25], ["Ir", "4a", 0, 0, 0], ["Pt", "4b", 0.5, 0.5, 0.5], ["Zn", "24e", 0.2486, 0, 0]]}}, "values": {"formation_energy_eV_per_atom": -0.465, "energy_above_hull_meV_per_atom": 0, "cohesive_energy_eV_per_atom": 3.04, "band_gap_eV": 0.0, "states_at_fermi_level_per_eV_per_atom": 0.21, "unenhanced_sommerfeld_coefficient_mJ_per_K2_per_mol_of_atoms": 0.48, "density_g_per_cm3": 7.54, "volume_Å3_per_atom": 23.23, "magnetic_order": "none", "formation_energy_with_spin_orbit_eV_per_atom": -0.461, "band_gap_with_spin_orbit_eV": 0.0, "states_at_fermi_level_with_spin_orbit_per_eV_per_atom": 0.23, "dimensions_of_bonding": 3, "is_polar": false, "nearest_neighbours_Å": {"Ir–Zn": 2.43, "Pt–Zn": 2.45, "Ba–Zn": 3.45}, "neighbours": {"Ba": "12 Zn at 3.45 Å [cuboctahedron]", "Ir": "6 Zn at 2.43 Å [octahedron]", "Pt": "6 Zn at 2.45 Å [octahedron]", "Zn": "1 Ir at 2.43 Å, 1 Pt at 2.45 Å (Ir–Zn–Pt 180°), 8 Zn (4 at 3.43 and 4 at 3.47 Å) and 4 Ba at 3.45 Å"}, "lowest_mixture_of_other_formulas": [{"formula": "BaIrZn3", "space_group": "Imma", "share_of_atoms": 0.5, "formation_energy_eV_per_atom": -0.393, "structure_is_from": "OQMD"}, {"formula": "BaPtZn2", "space_group": "Cmcm", "share_of_atoms": 0.32, "formation_energy_eV_per_atom": -0.602, "structure_is_by_analogy": true}, {"formula": "BaPt2Zn9", "space_group": "I4_1/amd", "share_of_atoms": 0.12, "formation_energy_eV_per_atom": -0.422, "structure_is_from": "Alexandria"}, {"formula": "BaZn5", "space_group": "Cmcm", "share_of_atoms": 0.06, "formation_energy_eV_per_atom": -0.26, "structure_is_from": "the Materials Project"}], "energy_above_that_mixture_meV_per_atom": -10}, "notes_on_the_results": {"notes": ["The relaxed crystal is itself among the listed phases, one from Alexandria.", "No lower state came from starting with parallel spins."]}, "run_times": {"relaxation_and_ground_state": ["The learned potential PET-MAD, first guess at the structure, which DFT may not use (10 atoms): 13 s on 4 vCPUs (AMD EPYC).", "r²SCAN single point, 5 runs (10 atoms): from 7 s (5×5×5 k-mesh, light settings) to 12 s (7×7×7 k-mesh) on 4 vCPUs (AMD EPYC), summing to 50 s.", "r²SCAN relaxation (10 atoms, 6×6×6 k-mesh, 5 steps): 17 s on 4 vCPUs (AMD EPYC).", "r²SCAN single point with band energies (10 atoms, 6×6×6 k-mesh, bands at 45 k-points): 17 s on 4 vCPUs (AMD EPYC).", "r²SCAN single point with density of states (10 atoms, 5×5×5 k-mesh, 10×10×10 k-mesh for the density of states): 16 s on 4 vCPUs (AMD EPYC).", "r²SCAN+SOC single point with density of states (10 atoms, 5×5×5 k-mesh, 10×10×10 k-mesh for the density of states): 14 s on 16 vCPUs (AMD EPYC).", "Together these used 11 vCPU-minutes."]}}